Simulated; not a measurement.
{"formula": "RbCO3", "space_group": "C2/c", "property": "Bader charges", "method": {"name": "r²SCAN, with Bader's analysis of the density", "program": "our DFT code", "known_error": "In our tests on over 100 crystals, our DFT code's and VASP's mean charges of an element differed by 0.01 e in the median, and by about 0.3 e at most, in perchlorates, where our DFT code's match a calculation with all the electrons."}, "notes": ["Sites are numbered by element in the order of the structure's list, and are given only where an element's atoms differ by 0.05 e or more.", "A Bader charge is not an oxidation state: in a salt it's usually smaller, and in an alloy it also counts how the atoms share the space.", "Our own script averages the atoms' charges, and gives any maximum of the density on a bond between two like atoms of a non-metal or metalloid to those atoms.", "The remaining notes are on the crystal's structure and ground state.", "A measured crystal that otherwise matches it is reported with a distortion to a lower symmetry, which the calculated one lacks.", "The gap in r²SCAN is typically 20 to 30% too narrow, by our tests."], "structure": {"cell": {"a": 9.601, "b": 10.605, "c": 7.598, "beta": 127.06}, "sites": [["Rb", "4e", 0, 0.1599, 0.25], ["Rb", "4e", 0, 0.7629, 0.25], ["C", "8f", 0.2042, 0.4741, 0.2671], ["O", "8f", 0.0652, 0.4574, 0.5879], ["O", "8f", 0.1932, 0.0497, 0.0835], ["O", "8f", 0.2091, 0.3579, 0.2567]], "relaxed_in": "r²SCAN", "starting_structure": "a measured one from the Crystallography Open Database"}, "values": {"mean_charges_e": {"Rb": 0.9, "C": 2.31, "O": -1.07}, "charges_of_unlike_sites_e": {"O1": -0.61, "O2": -1.29, "O3": -1.31}, "mean_basin_volumes_Å3": {"Rb": 25.8, "C": 3.5, "O": 16.0}}, "ground_state": {"method": "r²SCAN", "program": "our DFT code", "energy_above_hull_meV_per_atom": 45, "magnetic_order": "none"}, "notes_on_the_results": {"notes": ["The remaining notes are on the crystal's structure and ground state.", "The crystal's relaxation began in space group P2_1/c with 40 atoms in the primitive cell, and ended within 0.03 Å of the higher symmetry of space group C2/c."]}, "run_times": {"this_property": ["Our DFT code, r²SCAN single point with Bader charges (20 atoms, 128 k-points): 13 s on 16 vCPUs (AMD EPYC)."]}}